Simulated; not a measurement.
{"material": "amorphous SiO₂/largely crystalline HfO₂ with an oxide layer of 75% Y and 25% P", "family": "dipole layers between amorphous silica and largely crystalline hafnia", "design": {"dopant": "P", "codopant": "Y", "share": 75}, "added_cations_1e14_per_cm2": {"P": 1.81, "Y": 5.44}, "method": "Learned potentials made this structure. NEP89 quenched the two films, and PET-MAD relaxed them, and then, with every mass set to 25 u, melted the middle of the stack at 5000 K, held it at 3200 K for 4.5 ps, cooled it to 1400 K in 9 ps and then to 100 K, and relaxed it. r²SCAN at 500 eV (PAW, Γ point, dipole correction) then relaxed it for up to 12 steps, towards 0.12 eV/Å. Atoms tagged 0 stayed where the potentials put them, and those tagged 2 moved as one body. The undoped stacks' and crystalline oxides' values were calculated beforehand in the DFT code, with the same PAW files. A threshold shift is the vacuum step of a blank, which is the same stack with a layer of HfO₂, less this stack's. In trials with P alone, no chain of bonds joined the silica to the hafnia in 3 of 16 cells. The shift of such a cell is that of two separate faces with the oxide between them, and not of a bonded gate stack.", "check_against_measurements": "This method missed its check: for six elements, differences between mean shifts were 0.32 V off, where 0.25 was allowed and predicting no change gives 0.44. That supports a large change's direction, and not its size. The other quantities are unchecked. No measured shift was compared for P. Measured with Y alone, in other stacks: −0.14 V for 0.1 nm of its oxide, and −0.22 V for 0.7 nm (Zheng et al., IEEE Transactions on Electron Devices, 2022).", "limits": "There is no silicon channel, gate metal or fixed charge, and the layer was put at the interface by hand. The potentials have no explicit long-range electrostatics. PET-MAD's energies favour large dipoles more than r²SCAN's do, so it probably exaggerates differences between layers. The slab's free faces can set its gap. The melt's height is fixed by an assumed volume for each oxide, which the added thickness mostly repeats.", "note": "This is one small glass. Its step scatters from glass to glass by 0.6 to 1.2 V, depending on the layer, so only the mean of many is a prediction. A state's shares are as the DFT code divides it among the atoms, and another division would give other shares.", "zero_of_the_shifts": "The blank only adds HfO₂ to HfO₂, which should shift nothing, yet its vacuum step lies 0.26 ± 0.05 V from that of the stack with no layer, for an unknown cause. So the zero of these shifts is unsure by about that much, and those from the blank were mostly more negative than the measured ones.", "threshold_shift_of_all_cells_V": {"mean": -0.339, "standard_error": 0.076, "cells": 128, "mean_from_the_stack_with_no_layer": -0.074}, "r2SCAN": {"vacuum_step_hafnia_less_silica_eV": -1.901, "slab_gap_eV": 4.333, "highest_filled_state_shares": {"O": 0.95, "Si": 0.03, "Hf": 0.0, "Y": 0.01, "P": 0.0}, "lowest_empty_state_shares": {"O": 0.41, "Si": 0.0, "Hf": 0.59, "Y": 0.0, "P": 0.0}, "threshold_shift_V": 0.925, "largest_force_left_eV_per_angstrom": 0.302, "dopants": {"P": {"effective_coordination_number": 3.98, "oxygen_bond_angstrom": 1.539, "share_of_its_oxygens_on_Si": 0.12, "share_of_its_oxygens_on_Hf": 0.12}, "Y": {"effective_coordination_number": 5.61, "oxygen_bond_angstrom": 2.26, "share_of_its_oxygens_on_Si": 0.15, "share_of_its_oxygens_on_Hf": 0.63}}, "Si_O_Si_bridges": 45, "oxygens_on_one_Si": 6, "O_O_bonds": 0}, "structure_from_the_learned_potentials": {"cell_angstrom": [10.5, 10.5, 30.0], "elements": "O O O O O O Si O Si Si Si O O O O O Si Si Si O O O O O O Si Si Si O O O Si O O O O Si O O O O Si O O O O Si Si O O Si Si O O Si O O O O O Si Si Si Si O O O Si O O O Si O O Hf O O Hf O Hf O O O Hf O Hf O O O O Hf O Hf Hf Hf Hf O O O O O O Hf O O O Hf O Hf O O O O Hf O O Hf Hf O O O Hf O O Hf O Hf O O O Hf Hf O O O Hf Hf O O O O Hf O O Y Y Y O O O O O O O O O O O P O O O Y Y Y P", "tags": "1011100110110100010100100110001000010111100100001000111100111110010101012111221222212211122121112112112221111211222212122112211221112212211122211111111111111111111111", "positions_angstrom": [[7.692, 2.611, 9.978], [5.072, 6.774, 6.707], [5.717, 5.936, 10.075], [7.84, 4.434, 11.81], [1.392, 8.195, 12.069], [7.881, 7.636, 6.37], [1.552, 8.604, 6.713], [5.92, 8.401, 11.065], [4.165, 5.512, 10.061], [4.148, 9.952, 6.545], [8.398, 0.188, 11.909], [3.393, 6.643, 10.947], [2.979, 3.093, 6.615], [4.509, 4.153, 13.71], [3.766, 5.393, 8.437], [9.77, 1.144, 8.802], [4.413, 2.364, 6.846], [5.895, 9.06, 12.542], [8.202, 1.289, 9.206], [4.025, 4.12, 10.935], [1.189, 4.68, 8.196], [5.832, 3.13, 6.538], [1.934, 0.142, 12.39], [2.469, 7.542, 7.577], [9.342, 5.638, 5.649], [1.871, 6.722, 11.586], [3.477, 0.521, 12.099], [9.357, 4.074, 6.096], [6.7, 7.83, 8.562], [0.802, 9.751, 7.576], [1.07, 6.469, 10.192], [0.252, 5.694, 9.057], [4.373, 0.968, 5.998], [9.897, 6.681, 8.057], [2.63, 5.498, 6.114], [8.041, 6.87, 10.672], [3.447, 0.871, 8.999], [8.418, 1.779, 12.31], [0.726, 9.846, 10.136], [5.973, 2.679, 12.056], [1.238, 9.237, 15.516], [7.42, 2.819, 6.818], [1.883, 1.278, 8.816], [4.713, 7.098, 15.828], [0.444, 3.66, 6.008], [4.423, 2.023, 8.434], [1.805, 4.212, 6.74], [0.62, 0.262, 8.816], [10.448, 7.964, 17.263], [3.784, 10.035, 8.138], [9.432, 7.019, 6.517], [6.34, 7.835, 6.984], [4.558, 9.99, 12.76], [9.642, 4.89, 9.935], [6.603, 7.289, 10.09], [9.799, 5.939, 12.406], [8.34, 2.939, 5.41], [7.462, 1.465, 7.751], [5.943, 7.905, 13.678], [3.794, 0.539, 10.522], [4.509, 3.347, 12.298], [8.856, 5.553, 11.202], [6.132, 7.588, 15.275], [3.541, 6.37, 7.162], [8.438, 3.956, 7.494], [7.998, 0.08, 10.299], [2.795, 9.296, 5.84], [7.492, 2.903, 11.559], [5.598, 9.187, 6.42], [7.218, 9.978, 12.747], [0.24, 7.899, 5.973], [0.817, 9.656, 11.737], [7.733, 3.131, 22.572], [3.531, 6.908, 18.868], [2.359, 6.771, 20.482], [8.903, 4.877, 20.911], [7.732, 10.132, 22.573], [3.894, 1.377, 23.069], [8.889, 1.24, 20.882], [1.229, 6.626, 24.164], [7.776, 1.379, 24.529], [10.261, 6.628, 22.77], [10.26, 3.128, 22.772], [7.801, 3.141, 20.476], [2.523, 4.877, 24.54], [1.229, 3.126, 24.165], [0.852, 9.987, 18.763], [6.163, 9.914, 18.814], [6.438, 1.531, 20.205], [7.776, 4.879, 24.527], [6.483, 3.126, 24.159], [3.649, 8.469, 20.943], [9.146, 4.878, 23.057], [2.515, 3.071, 20.34], [4.931, 8.351, 19.361], [7.537, 10.069, 20.522], [0.083, 1.377, 24.585], [0.715, 6.43, 19.488], [8.732, 6.755, 18.944], [5.337, 1.376, 24.59], [1.925, 5.845, 12.96], [8.704, 9.914, 18.845], [1.229, 10.126, 24.165], [0.082, 4.878, 24.586], [2.483, 6.63, 22.583], [3.445, 1.677, 16.261], [2.28, 3.239, 16.91], [9.059, 3.002, 18.903], [4.951, 1.231, 18.936], [10.259, 10.126, 22.774], [1.518, 3.948, 18.738], [0.988, 1.704, 17.339], [5.007, 10.127, 22.777], [6.483, 6.626, 24.158], [2.524, 1.38, 24.541], [5.336, 8.376, 24.59], [7.403, 10.362, 17.167], [9.146, 1.377, 23.057], [3.678, 1.325, 20.847], [2.481, 3.131, 22.582], [7.734, 6.631, 22.572], [7.444, 6.513, 20.398], [3.567, 10.133, 18.78], [2.524, 8.379, 24.539], [3.896, 8.376, 23.067], [8.9, 8.447, 20.941], [10.187, 8.232, 19.299], [5.336, 4.877, 24.59], [7.775, 8.378, 24.527], [1.147, 1.542, 20.252], [2.16, 10.248, 20.432], [10.016, 1.19, 18.639], [0.082, 8.376, 24.587], [5.007, 3.127, 22.777], [6.454, 4.628, 20.106], [6.483, 10.126, 24.159], [9.147, 8.377, 23.057], [1.15, 8.512, 20.754], [3.946, 2.972, 18.83], [6.348, 8.359, 20.833], [5.008, 6.626, 22.775], [3.894, 4.876, 23.069], [2.481, 10.133, 22.583], [3.319, 4.92, 20.864], [3.28, 5.727, 14.807], [9.95, 4.98, 18.48], [0.005, 5.51, 14.308], [1.512, 4.151, 15.392], [3.609, 2.033, 12.662], [6.791, 8.891, 16.003], [1.512, 6.747, 15.749], [6.651, 4.484, 17.115], [8.972, 0.943, 16.92], [6.046, 1.388, 17.172], [6.12, 6.879, 18.827], [9.828, 10.021, 12.278], [9.911, 7.581, 14.832], [7.288, 3.847, 14.858], [0.499, 7.929, 15.826], [7.21, 6.322, 15.423], [3.994, 4.377, 16.51], [9.069, 4.943, 16.304], [4.92, 5.125, 18.453], [5.32, 2.916, 15.559], [2.192, 10.488, 16.92], [7.567, 4.884, 15.936]]}, "structure_after_r2SCAN": {"cell_angstrom": [10.5, 10.5, 30.0], "elements": "O O O O O O Si O Si Si Si O O O O O Si Si Si O O O O O O Si Si Si O O O Si O O O O Si O O O O Si O O O O Si Si O O Si Si O O Si O O O O O Si Si Si Si O O O Si O O O Si O O Hf O O Hf O Hf O O O Hf O Hf O O O O Hf O Hf Hf Hf Hf O O O O O O Hf O O O Hf O Hf O O O O Hf O O Hf Hf O O O Hf O O Hf O Hf O O O Hf Hf O O O Hf Hf O O O O Hf O O Y Y Y O O O O O O O O O O O P O O O Y Y Y P", "tags": "1011100110110100010100100110001000010111100100001000111100111110010101012111221222212211122121112112112221111211222212122112211221112212211122211111111111111111111111", "positions_angstrom": [[7.723, 2.628, 9.955], [5.072, 6.774, 6.707], [5.755, 5.922, 10.068], [7.839, 4.45, 11.78], [1.459, 8.281, 12.017], [7.881, 7.636, 6.37], [1.552, 8.604, 6.713], [5.887, 8.423, 11.015], [4.194, 5.541, 10.018], [4.148, 9.952, 6.545], [8.375, 0.181, 11.889], [3.448, 6.735, 10.833], [2.979, 3.093, 6.615], [4.614, 4.338, 13.501], [3.766, 5.393, 8.437], [9.77, 1.144, 8.802], [4.413, 2.364, 6.846], [5.823, 9.111, 12.472], [8.202, 1.289, 9.206], [3.996, 4.135, 10.837], [1.189, 4.68, 8.196], [5.832, 3.13, 6.538], [1.888, 0.279, 12.3], [2.469, 7.542, 7.577], [9.342, 5.638, 5.649], [1.938, 6.828, 11.478], [3.448, 0.61, 12.074], [9.357, 4.074, 6.096], [6.7, 7.83, 8.562], [0.802, 9.751, 7.576], [1.079, 6.523, 10.147], [0.252, 5.694, 9.057], [4.373, 0.968, 5.998], [9.897, 6.681, 8.057], [2.63, 5.498, 6.114], [8.045, 6.901, 10.686], [3.447, 0.871, 8.999], [8.383, 1.77, 12.293], [0.696, 9.837, 10.119], [5.972, 2.69, 11.991], [1.648, 9.601, 14.975], [7.42, 2.819, 6.818], [1.883, 1.278, 8.816], [4.996, 7.111, 15.92], [0.444, 3.66, 6.008], [4.423, 2.023, 8.434], [1.805, 4.212, 6.74], [0.62, 0.262, 8.816], [11.002, 8.77, 16.957], [3.784, 10.035, 8.138], [9.432, 7.019, 6.517], [6.34, 7.835, 6.984], [4.512, 10.058, 12.725], [9.663, 4.903, 9.961], [6.609, 7.295, 10.084], [9.795, 5.983, 12.41], [8.34, 2.939, 5.41], [7.462, 1.465, 7.751], [5.745, 7.953, 13.617], [3.826, 0.595, 10.518], [4.521, 3.4, 12.187], [8.859, 5.58, 11.21], [6.249, 7.786, 15.177], [3.541, 6.37, 7.162], [8.438, 3.956, 7.494], [7.973, 0.081, 10.287], [2.795, 9.296, 5.84], [7.504, 2.922, 11.523], [5.598, 9.187, 6.42], [7.185, 9.964, 12.716], [0.24, 7.899, 5.973], [0.808, 9.718, 11.716], [7.685, 3.652, 22.253], [3.593, 7.393, 18.573], [2.396, 7.275, 20.169], [8.908, 5.409, 20.554], [7.684, 10.653, 22.254], [3.846, 1.898, 22.75], [8.82, 1.756, 20.59], [1.181, 7.147, 23.845], [7.728, 1.9, 24.21], [10.213, 7.149, 22.451], [10.212, 3.649, 22.453], [7.677, 3.643, 20.136], [2.476, 5.398, 24.221], [1.181, 3.647, 23.846], [0.761, 10.584, 18.617], [6.109, 10.408, 18.422], [6.408, 2.06, 19.68], [7.728, 5.399, 24.208], [6.435, 3.646, 23.84], [3.642, 8.958, 20.656], [9.098, 5.398, 22.738], [2.582, 3.571, 20.085], [4.931, 8.869, 19.084], [7.464, 10.661, 20.185], [0.035, 1.897, 24.266], [0.769, 6.957, 19.146], [8.813, 7.301, 18.536], [5.289, 1.896, 24.271], [2.02, 5.953, 12.836], [8.669, 10.409, 18.553], [1.181, 10.646, 23.846], [0.034, 5.399, 24.267], [2.435, 7.151, 22.264], [3.611, 1.899, 16.505], [2.406, 3.596, 16.806], [8.989, 3.481, 18.609], [4.845, 1.664, 18.293], [10.211, 10.647, 22.454], [1.544, 4.421, 18.475], [0.983, 2.154, 17.027], [4.959, 10.647, 22.458], [6.435, 7.146, 23.839], [2.476, 1.901, 24.222], [5.288, 8.896, 24.271], [7.483, 10.717, 16.832], [9.098, 1.898, 22.738], [3.647, 1.813, 20.572], [2.433, 3.652, 22.263], [7.686, 7.151, 22.253], [7.511, 7.101, 20.048], [3.5, 10.549, 18.517], [2.476, 8.9, 24.22], [3.848, 8.897, 22.748], [8.883, 8.92, 20.605], [10.238, 8.747, 19.01], [5.288, 5.397, 24.271], [7.727, 8.899, 24.208], [1.15, 2.116, 19.967], [2.142, 10.8, 20.178], [9.973, 1.716, 18.324], [0.034, 8.896, 24.268], [4.959, 3.647, 22.458], [6.467, 5.216, 19.763], [6.435, 10.646, 23.84], [9.099, 8.897, 22.738], [1.162, 9.003, 20.46], [4.0, 3.505, 18.584], [6.336, 8.931, 20.538], [4.96, 7.146, 22.456], [3.846, 5.397, 22.75], [2.433, 10.653, 22.264], [3.301, 5.442, 20.605], [3.456, 5.964, 14.588], [9.979, 5.423, 18.354], [0.183, 5.821, 14.261], [1.728, 4.509, 15.237], [3.612, 2.122, 12.648], [6.838, 9.181, 15.743], [1.791, 7.139, 15.52], [6.822, 4.884, 16.835], [9.043, 1.315, 16.572], [6.212, 1.77, 16.724], [6.208, 7.466, 18.513], [9.81, 10.03, 12.267], [10.162, 7.976, 14.67], [7.537, 4.2, 14.622], [0.867, 8.384, 15.485], [7.491, 6.676, 15.158], [4.158, 4.613, 16.222], [9.274, 5.293, 16.132], [5.03, 5.716, 18.01], [5.599, 3.321, 15.287], [2.019, 10.784, 16.737], [7.796, 5.242, 15.697]]}, "run_times": ["melt and quench of 2 cells with the learned potential PET-MAD, 64 runs (166 atoms): 2,109 to 5,119 s each on 4 vCPUs (AMD EPYC, Intel Xeon).", "r²SCAN relaxation, 128 runs (166 atoms): 110 to 1,414 s each on 16 vCPUs (AMD EPYC, Intel Xeon).", "HSE06 single point, 4 runs (166 atoms): 738 to 1,141 s each on 16 vCPUs (Intel Xeon)."]}